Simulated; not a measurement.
{"formula": "CaLa2Pd4Ga2", "space_group": "C2/m", "property": "optical response and colour of a metal", "method": {"name": "r²SCAN", "program": "dft", "known_error": "In our tests on 21 metals, its reflectance near 633 nm missed the measured one by 4 percentage points in the median, but by 19 to 28 in copper, TiN and AuAl₂, and in an earlier test by 38 in VN."}, "notes": ["The spectrum is that of independent particles, without local fields or spin–orbit coupling. The free electrons' damping isn't calculated, but taken as 0.1 eV. The transitions between bands are smeared by 0.1 eV, and their lifetimes, which would smooth peaks and dips, are left out.", "A reflectance is a flat surface's at normal incidence, and the colour is that of its mirror reflection in daylight. They and ε are means over polarisations. The film is free-standing and has that mean ε, and the sunlight is AM1.5G. The sphere is far smaller than the wavelength, and a value for a range is a mean over photon energy.", "r²SCAN misplaces the f levels of La, so the transitions from or to them are unreliable.", "The lowest plasmon is taken as the first energy at which ε₁ rises through zero with an ε₂ under 2, or under 5 if that zero is sharp. The strongest peak of energy loss can lie far higher. Over 8 eV ε₁ often grazes zero, so the plasmon can be many eV wide, and another zero could have counted. Its energy hasn't been tested against measurement."], "values": {"unscreened_plasma_energy_of_free_electrons_eV": 3.52, "least_unscreened_plasma_energy_over_polarisations_eV": 2.63, "polarisation_of_plasmon_and_onset": "in the direction in which the crystal conducts best", "lowest_plasmon_eV": 11.11, "interband_onset_eV": null, "reflectance_percent": {"450 nm": 43, "550 nm": 51, "633 nm": 57, "650 nm": 59}, "permittivity_at_633_nm": {"ε1": -5.2, "ε2": 13}, "interband_ε2": {"0.5 eV": 78, "0.75 eV": 50, "1 eV": 35, "1.25 eV": 25, "1.5 eV": 20, "2 eV": 12, "3 eV": 8.2, "5 eV": 7.9}, "plasmonic_quality_−ε1/ε2_at_633_nm": 0.41, "colour_CIELAB": {"L*": 77, "a*": 2, "b*": 8, "C*": 8}, "sunlight_absorbed_by_an_opaque_piece_percent": 40, "daylight_through_a_10_nm_film_percent": 37, "width_of_hyperbolic_range_eV": 0.0, "absorption_of_a_small_sphere_in_water_um2_per_um3": {"400 to 700 nm": 25, "700 to 1350 nm": 5.4}, "mean_interband_ε2_from_800_to_2500_nm": 39}, "structure": {"cell": {"a": 10.402, "b": 4.4, "c": 8.74, "beta": 98.23}, "sites": [["Ca", "2a", 0, 0, 0], ["La", "4i", 0.3819, 0, 0.6241], ["Pd", "4i", 0.0908, 0, 0.6357], ["Pd", "4i", 0.2708, 0, 0.9119], ["Ga", "4i", 0.3131, 0, 0.2124]], "relaxed_in": "r²SCAN", "starting_structure": "a calculated one from the Open Quantum Materials Database"}, "ground_state": {"method": "r²SCAN", "program": "dft", "energy_above_hull_meV_per_atom": 51, "magnetic_order": "none"}, "notes_on_the_results": {"notes": ["The free electrons' plasma energy is 3.52 eV (4.4 along b, 3.2 perpendicular to the ab plane and 2.6 along a). The plasmon is given for light polarised in the direction in which the crystal conducts best. That polarisation's ε₁ first rises through zero at 3.16 eV, but with an ε₂ of 7.4 that is too damped to count as a plasmon. The lowest zero that is sharp, or has little loss, is the plasmon at 11.11 eV.", "For light polarised in the direction in which the crystal conducts best, the ε₂ of the transitions between bands is already over 1 at 0.3 eV, the lowest energy that is looked at, so no onset is given. A clear window, in which it stays under 1 just above the plasmon, is looked for only where the plasmon lies under 5 eV.", "At 633 nm, by axis, ε is −8.3 + 9.6i along b, −5.4 + 13i at 39° from c and −1.7 + 15i at 31° from a. Depending on the polarisation, the reflectance runs from 52 to 64%, a contrast of 13 points by the unrounded values.", "The absorption of a small sphere of it in water has no strong, clear peak between 0.5 and 5 eV, but rises to 63 μm² per μm³ by 5 eV. The sphere's plasmon needs ε₁ near −3.5 and a small ε₂.", "From 2.31 eV to 4.88 eV, ε₁ is negative for one polarisation and positive for another, and that is the widest of several such stretches. But to count as hyperbolic it has to be larger in size than ε₂ in both, and no such range is 0.05 eV wide. Within that stretch it comes nearest at 3.10 eV, where ε is −2.6 + 7.7i at 37° from c and 3.1 + 9.0i at 28° from a."]}, "run_times": {"this_property": ["r²SCAN single point with independent-particle optics (9 atoms, 300 k-points, 172 bands, k·p interpolation between the k-points): 2.5 min on 4 vCPUs (AMD EPYC)."]}}